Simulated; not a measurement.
{"formula": "Cs4Ag2AsP", "space_group": "Amm2", "property": "refractive index and optical absorption", "method": {"name": "r²SCAN+rVV10 by independent particles, moved to HSE06's gap, without excitons, local fields, phonons or spin–orbit coupling", "program": "dft", "known_error": "In our tests on 54 crystals with direct gaps over 1.2 eV, it missed the refractive index measured below the gap by 3% on average, while Abbe numbers were about a quarter too high, and absorption near the edge was often only half the measured."}, "notes": ["The onsets share the error of HSE06's gap. In our tests on 80 compounds of Cu or Ag, HSE06 missed the measured gap by 0.35 eV on average, and was usually too narrow.", "The remaining notes are on the crystal's structure and ground state.", "The gap in r²SCAN+rVV10 is typically 20 to 30% too narrow, by our tests."], "caution": "Some of these results are doubtful; see the notes after them.", "structure": {"cell": {"a": 6.311, "b": 10.975, "c": 8.01}, "sites": [["Cs", "4d", 0, 0.1697, 0], ["Cs", "4e", 0.5, 0.1717, 0.2897], ["Ag", "4c", 0.256, 0, 0.6521], ["As", "2a", 0, 0, 0.4081], ["P", "2b", 0.5, 0, 0.8879]], "relaxed_in": "r²SCAN+rVV10", "starting_structure": "a calculated one from the Open Quantum Materials Database"}, "values": {"refractive_index_at_long_wavelengths": 2.57, "electronic_permittivity": 6.63, "refractive_index_at_589_nm": 3.17, "refractive_index_at_589_nm_by_polarisation": {"along a": 3.41, "along b": 2.6, "along c": 3.45}, "birefringence_at_long_wavelengths": 0.32, "birefringence_at_589_nm": 0.853, "abbe_number": null, "onset_of_direct_absorption_at_1_per_μm_eV": 1.85, "onset_above_band_gap_eV": 0.25, "onset_of_direct_absorption_at_10_per_μm_eV": 2.28, "direct_absorption_at_589_nm_per_μm": 3.1, "efficiency_of_an_ideal_solar_cell_0.5_μm_thick_by_direct_absorption_percent": 23.9}, "ground_state": {"method": "r²SCAN+rVV10", "program": "dft", "energy_above_hull_meV_per_atom": 0, "magnetic_order": "none"}, "notes_on_the_results": {"notes": ["Every transition is moved up by 0.39 eV, which makes the least direct gap 1.61 eV, as in HSE06. That is also its band gap, to within 0.02 eV.", "The transition across r²SCAN+rVV10's least direct gap, at Γ, is weak: its Kane energy 2|p|²/m is 0.34 eV, as a mean over polarisations (0.00 along a, 1.0 along b and 0.00 along c). The first transition at that point whose mean Kane energy is 1 eV or more lies 0.62 eV higher.", "Some polarisation reaches 1 per μm at 1.64 eV, and at 2.21 eV all of them do, a spread of 0.57 eV. By axis, it is first reached at 2.21 eV along a, 1.64 eV along b and 1.85 eV along c.", "Up to 9 eV, the mean ε₂, smoothed by 0.1 eV, has a peak of 10 at 3.5 eV.", "Light of 589 nm lies above the direct gap, so the index there is the real part of a complex one, which we haven't tested and which can change fast with the wavelength. The mean index rises by 0.3669 from 656 to 486 nm, for an Abbe number of 5.9, which doesn't count, since the crystal absorbs at or near those wavelengths.", "Sunlight (AM1.5G) offers 25.5 mA/cm² above the band gap of 1.60 eV, of which a film 500 nm thick on a mirror, with no reflection at its front, absorbs 20.0. With only the radiative loss of a perfect absorber with that gap, a film's efficiency would be 23.9%."]}, "run_times": {"this_property": ["HSE06 single point with band energies (8 atoms, 64 k-points, bands at 1 k-point): 17 s on 16 vCPUs (Intel Xeon).", "r²SCAN+rVV10 single point with independent-particle optics (8 atoms, 72 k-points, 36-point k-mesh for the optics, 95 bands, k·p interpolation between the k-points): 59 s on 4 vCPUs (Intel Xeon).", "r²SCAN+rVV10 single point with independent-particle optics (8 atoms, 72 k-points, 1 k-point for the optics, 14 empty bands): 31 s on 4 vCPUs (Intel Xeon).", "Together these used 11 vCPU-minutes."]}}